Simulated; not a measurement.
{"formula": "ScRh4Sn3", "space_group": "I4/mmm", "property": "orbital make-up of the electronic states", "method": {"name": "r²SCAN, with Löwdin's projections of the states", "program": "our DFT code", "known_error": "In our tests on 61 crystals, our DFT code and VASP agreed within 0.05 eV on a centre and 1 point on a share nine times in ten, but another choice of orbitals often changes a share by 10 to 60% of itself, and typically moves a centre by 0.1 eV, or by 0.3 for an early metal's d and 0.7 for a metal's p."}, "notes": ["Our DFT code projects the states on free atoms' orbitals, made orthogonal by Löwdin's method, and our own script averages over energy, so counts and shares are approximate.", "A shell's centre is the mean energy of the middle 80% of its filled states, over all its element's atoms, and its marks are the means around their 10% and 90% points. Its count includes its share of the bonds, so a formally empty shell has one too.", "Energies are from the Fermi level, and states are counted down to −12 eV, or −17 for Sc 3d, Sn 5s and Sn 5p. A shell may have gaps between its marks, so its centre is a mean and needn't be a level. Weight in a distant band can pull a mark far out, and the centre too.", "Densities of states are of both spins, and are converged to about 5%, except beside narrow peaks and in dips. Those at the Fermi level are averaged over about 0.1 eV, so beside a steep edge they take in its tail.", "The rest of the states lies in shells that aren't named, such as most elements' outer s, or in no orbital, as between the atoms. Most metals' empty p shells aren't projected on, so their neighbours' counts and shares take in part of that weight.", "The d shell of Sc is wide enough to take in part of the neighbours' states, so its weight in the filled states and at the Fermi level can be too high.", "These states are calculated without spin–orbit coupling, which would split Sn 5p."], "values": {"filled_shells": {"Sc 3d": {"electrons_per_atom": 1.8, "centre_eV": -3.02, "lower_mark_eV": -6.0, "upper_mark_eV": -0.8}, "Rh 4d": {"electrons_per_atom": 8.5, "centre_eV": -2.98, "lower_mark_eV": -4.9, "upper_mark_eV": -1.4}, "Sn 5s": {"electrons_per_atom": 1.3, "centre_eV": -8.9, "lower_mark_eV": -11.0, "upper_mark_eV": -4.0}, "Sn 5p": {"electrons_per_atom": 2.6, "centre_eV": -4.56, "lower_mark_eV": -7.8, "upper_mark_eV": -1.5}}, "states_at_the_fermi_level_per_eV_per_atom": 0.52, "mean_states_per_eV_per_atom_in_ranges_from_the_fermi_level": {"−1.5 to 0 eV": 0.39, "−0.3 to 0 eV": 0.36, "0 to 0.3 eV": 0.84, "0 to 1.5 eV": 0.58}, "shares_at_the_fermi_level_percent": {"Rh 4d": 61, "Sn 5p": 21, "Sc 3d": 7, "Sn 5s": 7, "the rest": 6}, "states_at_the_fermi_level_per_eV_per_atom_of_its_element": {"Sc 3d": 0.27, "Rh 4d": 0.63, "Sn 5s": 0.09, "Sn 5p": 0.29}}, "structure": {"cell": {"a": 4.37, "c": 13.948}, "sites": [["Sc", "2a", 0, 0, 0], ["Rh", "8g", 0, 0.5, 0.1263], ["Sn", "2b", 0, 0, 0.5], ["Sn", "4e", 0, 0, 0.2484]], "relaxed_in": "r²SCAN", "starting_structure": "a calculated one from the Alexandria database"}, "ground_state": {"method": "r²SCAN", "program": "our DFT code", "energy_above_hull_meV_per_atom": 97, "magnetic_order": "none"}, "notes_on_the_results": {"notes": ["Within 1.5 eV of the Fermi level the density of states, per eV and atom and averaged over about 0.1 eV, is highest (0.96) at +0.15 eV. It stays above half of that from −0.03 to +0.53 eV. Within 1.5 eV of the Fermi level it is lowest (0.31) at −0.20 eV."]}, "run_times": {"this_property": ["Our DFT code, r²SCAN single point with density of states (8 atoms, 9×9×9 k-mesh, 16×16×16 k-mesh for the density of states): 35 s on 16 vCPUs (Intel Xeon)."]}}